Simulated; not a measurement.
{"formula": "Ti3SnO", "space_group": "Cmcm", "property": "relaxed structure and formation energy", "method": {"name": "r²SCAN", "program": "dft", "known_error": "On compounds other than oxides and halides in our tests, it missed measured formation enthalpies by 0.06 eV per atom and volumes by 1.6% on average. Its competing phases and elements may have used one too. Put on one zero, their energies agreed within 0.13 meV per atom in nine of ten, but about one magnetic run in fifty ended in another state."}, "notes": ["A learned potential took the relaxation's first steps, and DFT finished it. No distortion of lower symmetry was looked for, except any that an order of spins or orbitals brings, so the crystal may be unstable against one.", "The values with spin–orbit coupling rest on a further run, with no atom moved. All the others leave it out.", "The hull is built from a list of measured and predicted phases of these elements, in the same method. Most of those were relaxed by a learned potential and then loosely by DFT, which in a few left the potential's cell as it was.", "In our tests the cohesive energies of 22 transition metals missed by 0.4 eV per atom on average, and a compound carries its elements' errors in proportion.", "The states at the Fermi level are averaged over about 0.1 eV.", "A label such as Ti1 counts that element's sites, in the structure's order.", "The formation energy is relative to ω-Ti (lower in r²SCAN than its usual form), grey Sn and O₂ molecules.", "Our list of phases has no other structure of this formula, so none was compared."], "values": {"formation_energy_eV_per_atom": -1.307, "energy_above_hull_meV_per_atom": 59, "cohesive_energy_eV_per_atom": 5.34, "band_gap_eV": 0.0, "states_at_fermi_level_per_eV_per_atom": 0.69, "unenhanced_sommerfeld_coefficient_mJ_per_K2_per_mol_of_atoms": 1.63, "density_g_per_cm3": 6.24, "volume_Å3_per_atom": 14.81, "magnetic_order": "none", "formation_energy_with_spin_orbit_eV_per_atom": -1.308, "band_gap_with_spin_orbit_eV": 0.0, "states_at_fermi_level_with_spin_orbit_per_eV_per_atom": 0.69, "dimensions_of_bonding": 3, "is_polar": false, "nearest_neighbours_Å": {"Ti–O": 2.09, "Ti–Sn": 2.78}, "neighbours": {"Ti1": "2 O at 2.14 Å (163° apart), 3 Sn (2 at 2.87 and 1 at 3.19 Å) and 10 Ti (4 at 2.92, 4 at 3.06 and 2 at 3.13 Å)", "Ti2": "2 O at 2.09 Å (97° apart), 9 Ti at 2.77 to 3.34 Å and 3 Sn (1 at 2.78 and 2 at 2.83 Å)", "Sn": "9 Ti at 2.78 to 3.19 Å and 2 Sn at 3.13 Å", "O": "6 Ti (4 at 2.09 and 2 at 2.14 Å) [OTi₆ octahedron, angles 83 to 97°]"}, "lowest_mixture_of_other_formulas": [{"formula": "Ti6Sn2O", "space_group": "P-3m1", "share_of_atoms": 0.554, "formation_energy_eV_per_atom": -0.942, "structure_is_by_analogy": true}, {"formula": "TiO", "space_group": "P-62m", "share_of_atoms": 0.277, "formation_energy_eV_per_atom": -2.804, "structure_is_from": "the Materials Project"}, {"formula": "Ti6Sn5", "space_group": "P6_3/mmc", "share_of_atoms": 0.169, "formation_energy_eV_per_atom": -0.397, "structure_is_from": "the Materials Project"}], "energy_above_that_mixture_meV_per_atom": 59}, "structure": {"cell": {"a": 3.129, "b": 11.186, "c": 8.466}, "sites": [["Ti", "4c", 0, 0.0285, 0.25], ["Ti", "8f", 0, 0.379, 0.0362], ["Sn", "4c", 0, 0.7432, 0.25], ["O", "4a", 0, 0, 0]], "relaxed_in": "r²SCAN", "before_relaxation": {"source": "a calculated one from the Open Quantum Materials Database", "space_group": "Cmcm", "cell": {"a": 3.154, "b": 11.247, "c": 8.427}, "sites": [["Ti", "4c", 0, 0.029, 0.25], ["Ti", "8f", 0, 0.3805, 0.0377], ["Sn", "4c", 0, 0.7434, 0.25], ["O", "4a", 0, 0, 0]]}}, "notes_on_the_results": {"notes": ["The relaxed crystal is itself among the listed phases, one from OQMD.", "No lower state came from starting with parallel or opposed spins."]}, "run_times": {"relaxation_and_ground_state": ["The learned potential PET-MAD, first guess at the structure, which DFT may not use (10 atoms): 12 s on 4 vCPUs (Intel Xeon).", "r²SCAN single point, 9 runs (10 atoms): from 10 s (288 k-points, light settings) to 39 s (288 k-points, spin-polarised, light settings) on 4 vCPUs (AMD EPYC), summing to 3.1 min.", "r²SCAN single point, 3 runs (spin-polarised, light settings): from 11 s (20 atoms, 144 k-points) to 16 s (10 atoms, 288 k-points) on 16 vCPUs (AMD EPYC), summing to 41 s.", "r²SCAN relaxation, 2 runs (10 atoms): 12 s (288 k-points, 7 steps) and 18 s (648 k-points, 3 steps) on 16 vCPUs.", "r²SCAN single point with band energies (10 atoms, 320 k-points, bands at 286 k-points): 10 s on 16 vCPUs (AMD EPYC).", "r²SCAN single point with density of states (10 atoms, 144 k-points, 1,152-point k-mesh for the density of states): 7 s on 16 vCPUs (Intel Xeon).", "r²SCAN+SOC single point with density of states (10 atoms, 144 k-points, 1,152-point k-mesh for the density of states): 30 s on 16 vCPUs (AMD EPYC).", "Together these used 45 vCPU-minutes."]}}